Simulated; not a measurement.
{"material": "amorphous SiO₂/largely crystalline HfO₂ with an oxide layer of 50% Dy and 50% Hg", "family": "dipole layers between amorphous silica and largely crystalline hafnia", "design": {"dopant": "Hg", "codopant": "Dy", "share": 50}, "added_cations_1e14_per_cm2": {"Dy": 3.63, "Hg": 3.63}, "method": "Learned potentials made this structure. NEP89 quenched the two films, and PET-MAD relaxed them, and then, with every mass set to 25 u, melted the middle of the stack at 5000 K, held it at 3200 K for 4.5 ps, cooled it to 1400 K in 9 ps and then to 100 K, and relaxed it. r²SCAN in our DFT code at 500 eV (PAW, Γ point, dipole correction) then relaxed it for up to 12 steps, towards 0.12 eV/Å. Atoms tagged 0 stayed where the potentials put them, and those tagged 2 moved as one body. The undoped stacks' and crystalline oxides' values were calculated beforehand in our DFT code, with the same PAW files. A threshold shift is the vacuum step of a blank, which is the same stack with a layer of HfO₂, less this stack's. The learned potential is poor for open 4f shells, so it melted Y in place of Dy, and only the DFT relaxation tells the two apart. There Dy is trivalent, with its 4f electrons held in the core, so their levels are left out of the gap.", "check_against_measurements": "This method missed its check: for six elements, differences between mean shifts were 0.32 V off, where 0.25 was allowed and predicting no change gives 0.44. That supports a large change's direction, and not its size. The other quantities are unchecked. Measured with Dy alone, in other stacks: about −0.25 V from a 1 nm cap, of which an unknown share reached the interface (Van Elshocht et al., Journal of Vacuum Science and Technology B 27, 209, 2009). No measured shift was compared for Hg.", "limits": "There is no silicon channel, gate metal or fixed charge, and the layer was put at the interface by hand. The potentials have no explicit long-range electrostatics. PET-MAD's energies favour large dipoles more than r²SCAN's do, so it probably exaggerates differences between layers. The slab's free faces can set its gap. The melt's height is fixed by an assumed volume for each oxide, which the added thickness mostly repeats.", "note": "This is one small glass. Its step scatters from glass to glass by 0.6 to 1.2 V, depending on the layer, so only the mean of many is a prediction. A state's shares are as our DFT code divides it among the atoms, and another division would give other shares.", "caution": "Some of these results are doubtful; see the notes after them.", "zero_of_the_shifts": "The blank only adds HfO₂ to HfO₂, which should shift nothing, yet its vacuum step lies 0.26 ± 0.05 V from that of the stack with no layer, for an unknown cause. So the zero of these shifts is unsure by about that much, and those from the blank were mostly more negative than the measured ones.", "left_out_of_the_mean_because": "the gap was under 0.2 eV", "r2SCAN": {"vacuum_step_hafnia_less_silica_eV": -1.75, "slab_gap_eV": 0.048, "highest_filled_state_shares": {"Si": 0.02, "O": 0.9, "Hf": 0.01, "Dy": 0.01, "Hg": 0.06}, "lowest_empty_state_shares": {"Si": 0.02, "O": 0.85, "Hf": 0.01, "Dy": 0.01, "Hg": 0.11}, "threshold_shift_V": -0.182, "largest_force_left_eV_per_angstrom": 0.304, "dopants": {"Dy": {"effective_coordination_number": 5.91, "oxygen_bond_angstrom": 2.277, "share_of_its_oxygens_on_Si": 0.59, "share_of_its_oxygens_on_Hf": 0.45}, "Hg": {"effective_coordination_number": 2.8, "oxygen_bond_angstrom": 2.231, "share_of_its_oxygens_on_Si": 0.4, "share_of_its_oxygens_on_Hf": 0.6}}, "Si_O_Si_bridges": 41, "oxygens_on_one_Si": 14, "O_O_bonds": 0}, "structure_from_the_learned_potentials": {"cell_angstrom": [10.5, 10.5, 29.0], "elements": "Si O O O O Si Si O O O Si O Si O O Si Si O Si Si O O O O O O O Si O O Si O O O O O O O Si O Si Si O O Si O Si O O O O Si O O O O Si O O O Si O O Si O O Si O O Si Si Si O Hf Hf O O O O O O O O Hf O Hf O O O O O Hf O Hf O Hf O O O O O Hf Hf O O Hf Hf O O O O O Hf Hf O O O O Hf Hf O O O O Hf Hf O O O O Hf Hf O O Hf Hf O Hf Hf O O O Hf O Dy O O O O O O Hg O O Dy O Hg Hg Dy Dy O Hg", "tags": "000001011011011100101010101100101100001101100101011011011110000110100100221222121111112221212121122121112212111222111122122112111222222112212211111111111111111111", "positions_angstrom": [[2.89, 8.423, 5.698], [7.888, 6.806, 6.046], [8.286, 2.009, 7.025], [9.665, 8.575, 5.55], [4.387, 8.602, 5.123], [7.715, 0.64, 16.225], [6.776, 9.222, 8.58], [4.125, 3.55, 9.714], [0.853, 3.928, 12.667], [8.072, 8.752, 7.716], [9.293, 7.145, 13.001], [10.181, 5.406, 10.516], [1.938, 3.24, 6.765], [7.102, 10.469, 9.511], [9.805, 3.962, 14.743], [8.908, 4.898, 9.691], [1.843, 8.073, 8.239], [3.144, 2.26, 6.286], [7.146, 7.022, 10.825], [1.388, 6.0, 6.24], [5.937, 1.93, 10.519], [4.971, 0.527, 5.533], [5.117, 8.644, 13.889], [1.742, 9.541, 5.341], [9.24, 3.289, 9.694], [8.966, 5.626, 8.235], [7.539, 5.479, 10.387], [0.557, 3.208, 14.162], [0.643, 9.047, 7.698], [0.4, 2.81, 6.461], [10.379, 2.099, 9.949], [2.182, 4.626, 6.002], [3.483, 8.218, 11.854], [0.444, 1.626, 13.786], [7.006, 9.18, 5.288], [5.868, 2.868, 5.977], [1.496, 6.551, 7.772], [10.315, 5.756, 5.943], [2.349, 9.159, 11.096], [6.624, 7.901, 9.552], [8.16, 8.385, 6.122], [6.574, 0.481, 10.996], [10.456, 8.918, 18.174], [10.125, 0.452, 6.07], [8.85, 5.644, 6.611], [10.201, 1.125, 11.151], [0.329, 9.528, 6.16], [1.921, 8.198, 9.82], [4.987, 1.571, 8.037], [7.658, 0.617, 12.129], [0.284, 6.437, 12.678], [9.874, 1.693, 7.042], [8.496, 7.548, 11.595], [5.52, 9.834, 11.483], [2.157, 7.042, 5.263], [5.906, 7.158, 11.877], [5.024, 8.513, 12.284], [2.177, 5.066, 10.793], [8.297, 6.242, 13.959], [5.635, 9.435, 7.453], [4.702, 1.822, 6.444], [6.578, 3.609, 8.339], [3.113, 8.473, 7.315], [0.746, 5.211, 11.694], [8.712, 10.299, 15.272], [1.97, 3.516, 8.35], [2.513, 3.75, 9.843], [10.328, 1.296, 8.527], [8.047, 4.34, 6.147], [5.429, 2.672, 9.186], [7.188, 3.207, 6.869], [5.518, 9.542, 5.84], [3.538, 2.175, 22.049], [0.037, 0.705, 23.442], [1.806, 7.871, 18.295], [7.033, 2.175, 22.054], [5.282, 4.662, 23.819], [5.288, 7.104, 23.87], [6.138, 0.487, 15.964], [5.289, 9.912, 23.816], [3.346, 0.571, 14.116], [8.82, 3.418, 20.225], [8.73, 0.811, 20.08], [3.609, 10.329, 19.77], [5.353, 0.767, 19.201], [10.406, 4.731, 19.611], [0.034, 4.703, 21.862], [0.032, 7.426, 22.057], [0.042, 9.954, 21.858], [1.878, 3.395, 15.1], [1.79, 9.909, 23.813], [5.207, 2.262, 17.495], [3.534, 4.704, 21.864], [3.659, 4.683, 19.617], [0.035, 2.178, 22.056], [7.013, 4.579, 19.77], [1.808, 8.732, 20.13], [3.535, 7.424, 22.06], [8.783, 4.662, 23.818], [8.816, 8.778, 20.236], [7.039, 7.422, 22.051], [3.575, 2.374, 14.943], [5.127, 7.64, 18.413], [9.775, 3.928, 17.901], [1.789, 1.851, 23.866], [3.538, 0.705, 23.441], [8.874, 2.114, 18.428], [8.781, 7.107, 23.877], [5.23, 8.82, 20.219], [7.826, 0.313, 17.852], [8.378, 6.477, 16.931], [3.541, 9.949, 21.859], [7.036, 5.956, 23.446], [8.784, 3.292, 22.344], [1.764, 4.028, 20.108], [6.978, 3.365, 18.189], [3.848, 3.514, 18.129], [9.639, 8.521, 13.712], [7.034, 0.707, 23.445], [8.785, 8.542, 22.342], [7.042, 8.38, 18.442], [1.783, 4.659, 23.818], [8.789, 9.915, 23.81], [5.286, 3.574, 20.333], [8.932, 7.463, 18.53], [1.784, 8.54, 22.342], [5.22, 7.724, 16.427], [3.585, 9.107, 18.124], [0.405, 6.44, 18.676], [5.283, 1.856, 23.872], [5.284, 3.295, 22.344], [5.288, 8.54, 22.343], [1.779, 7.101, 23.872], [7.036, 9.952, 21.861], [0.03, 5.955, 23.448], [7.126, 10.038, 19.673], [1.885, 8.342, 16.166], [1.786, 3.293, 22.342], [3.532, 5.954, 23.449], [5.232, 3.199, 15.731], [8.783, 1.855, 23.871], [7.036, 4.7, 21.863], [0.113, 10.37, 19.707], [0.029, 1.163, 18.22], [8.409, 4.418, 16.138], [3.712, 1.186, 16.688], [1.447, 2.63, 10.428], [1.94, 0.78, 19.946], [8.599, 5.935, 19.783], [1.222, 9.593, 12.184], [8.268, 2.167, 16.332], [3.486, 4.988, 13.317], [3.235, 6.488, 18.675], [3.661, 2.941, 12.941], [4.276, 9.774, 15.669], [5.607, 5.887, 19.243], [6.774, 7.263, 15.02], [0.03, 9.322, 15.746], [2.177, 1.245, 12.218], [9.567, 0.07, 12.907], [2.955, 0.062, 10.606], [2.605, 7.001, 14.604]]}, "structure_after_r2SCAN": {"cell_angstrom": [10.5, 10.5, 29.0], "elements": "Si O O O O Si Si O O O Si O Si O O Si Si O Si Si O O O O O O O Si O O Si O O O O O O O Si O Si Si O O Si O Si O O O O Si O O O O Si O O O Si O O Si O O Si O O Si Si Si O Hf Hf O O O O O O O O Hf O Hf O O O O O Hf O Hf O Hf O O O O O Hf Hf O O Hf Hf O O O O O Hf Hf O O O O Hf Hf O O O O Hf Hf O O O O Hf Hf O O Hf Hf O Hf Hf O O O Hf O Dy O O O O O O Hg O O Dy O Hg Hg Dy Dy O Hg", "tags": "000001011011011100101010101100101100001101100101011011011110000110100100221222121111112221212121122121112212111222111122122112111222222112212211111111111111111111", "positions_angstrom": [[2.89, 8.423, 5.698], [7.888, 6.806, 6.046], [8.286, 2.009, 7.025], [9.665, 8.575, 5.55], [4.387, 8.602, 5.123], [7.503, 0.919, 15.878], [6.776, 9.222, 8.58], [4.126, 3.571, 9.702], [0.66, 3.771, 12.524], [8.072, 8.752, 7.716], [9.36, 7.169, 13.024], [10.193, 5.471, 10.464], [1.938, 3.24, 6.765], [7.112, 10.497, 9.478], [9.495, 4.014, 14.401], [8.911, 4.914, 9.68], [1.843, 8.073, 8.239], [3.144, 2.26, 6.286], [7.197, 7.055, 10.841], [1.388, 6.0, 6.24], [5.905, 1.958, 10.505], [4.971, 0.527, 5.533], [5.346, 8.807, 13.822], [1.742, 9.541, 5.341], [9.242, 3.304, 9.733], [8.966, 5.626, 8.235], [7.573, 5.509, 10.432], [0.292, 3.197, 14.051], [0.643, 9.047, 7.698], [0.4, 2.81, 6.461], [10.365, 2.1, 9.938], [2.182, 4.626, 6.002], [3.48, 8.268, 11.98], [0.184, 1.558, 13.855], [7.006, 9.18, 5.288], [5.868, 2.868, 5.977], [1.496, 6.551, 7.772], [10.315, 5.756, 5.943], [2.339, 9.111, 11.119], [6.662, 7.92, 9.58], [8.16, 8.385, 6.122], [6.52, 0.502, 10.922], [10.334, 9.293, 17.79], [10.125, 0.452, 6.07], [8.85, 5.644, 6.611], [10.207, 1.158, 11.191], [0.329, 9.528, 6.16], [1.999, 8.159, 9.831], [4.987, 1.571, 8.037], [7.548, 0.589, 12.107], [0.267, 6.333, 12.706], [9.874, 1.693, 7.042], [8.533, 7.624, 11.642], [5.431, 9.846, 11.333], [2.157, 7.042, 5.263], [5.929, 7.192, 11.87], [5.071, 8.552, 12.23], [2.15, 5.02, 10.814], [8.258, 6.358, 13.957], [5.635, 9.435, 7.453], [4.702, 1.822, 6.444], [6.578, 3.609, 8.339], [3.113, 8.473, 7.315], [0.698, 5.147, 11.653], [8.534, 10.5, 15.03], [1.97, 3.516, 8.35], [2.517, 3.736, 9.829], [10.328, 1.296, 8.527], [8.047, 4.34, 6.147], [5.419, 2.693, 9.158], [7.188, 3.207, 6.869], [5.518, 9.542, 5.84], [3.436, 2.58, 21.688], [-0.065, 1.109, 23.081], [1.68, 8.235, 17.931], [6.931, 2.579, 21.693], [5.18, 5.067, 23.458], [5.186, 7.508, 23.509], [5.948, 0.708, 15.612], [5.187, 10.316, 23.454], [3.042, 0.687, 14.09], [8.716, 3.801, 19.826], [8.676, 1.202, 19.693], [3.465, 10.758, 19.437], [5.251, 1.178, 18.95], [10.288, 5.11, 19.217], [-0.068, 5.107, 21.501], [-0.07, 7.831, 21.696], [-0.06, 10.358, 21.497], [1.562, 3.454, 15.018], [1.688, 10.313, 23.452], [5.072, 2.678, 17.336], [3.432, 5.108, 21.502], [3.529, 5.07, 19.31], [-0.067, 2.582, 21.695], [6.908, 4.94, 19.43], [1.655, 9.162, 19.752], [3.433, 7.828, 21.698], [8.681, 5.067, 23.457], [8.734, 9.158, 19.843], [6.937, 7.826, 21.69], [3.335, 2.53, 14.869], [4.987, 7.99, 18.241], [9.64, 4.295, 17.482], [1.687, 2.255, 23.504], [3.436, 1.109, 23.079], [8.768, 2.458, 18.039], [8.679, 7.511, 23.516], [5.133, 9.243, 19.894], [7.606, 0.727, 17.534], [8.005, 6.875, 16.556], [3.439, 10.353, 21.498], [6.934, 6.361, 23.085], [8.682, 3.697, 21.983], [1.631, 4.412, 19.735], [6.894, 3.785, 17.766], [3.693, 3.969, 17.758], [9.798, 8.481, 13.812], [6.932, 1.111, 23.084], [8.683, 8.947, 21.981], [6.903, 8.781, 18.123], [1.681, 5.063, 23.457], [8.687, 10.32, 23.449], [5.185, 3.891, 19.927], [8.795, 7.892, 18.19], [1.682, 8.944, 21.981], [5.028, 7.967, 16.252], [3.488, 9.458, 17.86], [0.246, 6.817, 18.248], [5.181, 2.26, 23.511], [5.182, 3.699, 21.983], [5.186, 8.945, 21.982], [1.677, 7.506, 23.51], [6.934, 10.357, 21.5], [-0.072, 6.359, 23.086], [6.988, 10.443, 19.348], [1.886, 8.797, 15.89], [1.684, 3.697, 21.981], [3.43, 6.359, 23.088], [5.031, 3.414, 15.475], [8.681, 2.26, 23.51], [6.934, 5.104, 21.502], [0.018, 10.724, 19.362], [-0.127, 1.42, 17.694], [8.165, 4.712, 15.801], [3.591, 1.445, 16.645], [1.447, 2.602, 10.38], [1.787, 1.214, 19.542], [8.467, 6.321, 19.354], [1.112, 9.522, 12.113], [8.077, 2.451, 15.938], [3.354, 5.1, 13.302], [3.096, 6.877, 18.428], [3.404, 3.017, 12.874], [4.088, 9.999, 15.598], [5.466, 6.26, 19.046], [6.782, 7.702, 15.033], [0.272, 10.467, 15.688], [1.946, 1.302, 12.192], [9.399, -0.051, 12.816], [2.861, 0.062, 10.679], [2.481, 7.188, 14.536]]}, "notes_on_the_results": {"known_limit": "Where our DFT code holds a lanthanide's 4f shell in the core, it uses pslibrary's PAW files with an added f projector. That projector was set by agreement with VASP, so a repeat in VASP isn't wholly independent. "}, "run_times": ["melt and quench of 2 cells with the learned potential PET-MAD, 64 runs (162 atoms): 2,277 to 5,205 s each on 4 vCPUs (AMD EPYC, Intel Xeon).", "r²SCAN relaxation in our DFT code, 122 runs (162 atoms): 187 to 1,549 s each on 16 vCPUs (AMD EPYC, Intel Xeon).", "HSE06 single point in our DFT code, 3 runs (162 atoms): 560 to 1,473 s each on 16 vCPUs (AMD EPYC, Intel Xeon)."]}